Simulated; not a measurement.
{"layers_of": "NH2", "formula": "H2N", "series": "Only the coverage changes.", "face": "RuAl(110)", "about": "Part of a network of reactions for the thermal atomic layer deposition of RuAl on itself. The slab was cut from the crystal at rev-vdW-DF2's lattice (a = 2.993 Å), and is 6.3 Å thick, with its lowest 50% of atoms held and Al and Ru outermost. In rev-vdW-DF2 its surface energy is 42% above that of the lowest face that was tried, (100), at chemical potentials midway between those of the film's equilibria with its two neighbouring solids. In rev-vdW-DF2's tests of this slab with Cl, CO and an adatom, a finer k-mesh than the energies' moved an energy of adsorption by up to 0.007 eV (0.4%), a wider cell (where the site was the same) by 0.01 eV (0.6%), and more held layers by 0.05 eV (2.7%), where the percentages are of those energies' mean size. The clean slab has no moment in rev-vdW-DF2, but r²SCAN+rVV10 has a magnetic state that is 1 meV an atom lower, which isn't used.", "method": "Plane-wave PAW DFT in our DFT code. rev-vdW-DF2 made the structures and vibrations, from starts that learned potentials proposed, and r²SCAN+rVV10, optB88-vdW and RPBE are single points on those structures. optB88-vdW is close kin to rev-vdW-DF2, so their agreement shows little. RPBE has no dispersion, so it binds large fragments too weakly, to the slab and to each other. A star marks what is adsorbed. Energies are electronic, with no zero-point energy unless they say so. PET-MAD ran with D3 dispersion. The slab is Al32Ru32, with its lowest 32 atoms held, in a cell of 1.01 nm² by 22.5 Å, with a dipole correction. Its k-mesh is 2×2 shifted for structures and 3×3 for energies, which are extrapolated from a Gaussian smearing of 0.2 eV. Each energy had a search for lower electronic states. rev-vdW-DF2's also tested for a magnet, and the other methods have spin only where it found one. Each layer is the lowest that was found with every copy whole and touching the slab, and with no atom of the slab over about 1.8 Å from its site. It has to repeat with the cell, so an order that doesn't fit is missed. Copies may not come within bonding distance, of about 1.25 single bonds, except by metal, Si or B atoms, or as bare P. Nothing here tests a layer against breaking up, or against a compound of the film.", "known_errors": ["Against 9 binding energies of H, O and small molecules on Ru, Rh and Ir, derived from measurements, the mean absolute error was 0.33 eV (29% of the mean size) in rev-vdW-DF2, 0.49 (43%) in r²SCAN+rVV10, 0.33 (29%) in optB88-vdW and 0.29 (25%) in RPBE. In rev-vdW-DF2, all of them were too strong. RPBE's error is mostly that of NH₃ and two alkanes, which it binds too weakly or not at all. In rev-vdW-DF2, 7 differences between them of over 0.2 eV (0.61 on average) were 25% off, and 100% had the right sign. So rev-vdW-DF2 missed our pass mark (0.2 eV and 25%, with differences under 50% off and 85% right in sign). Trends between faces are barely tested. No measured case had a halogen, a precursor or a large ligand, or was on Mo or a compound.", "Against the 7 densest layers seen in vacuum on Ru and Rh, the mean absolute error was 0.10 of a layer (17% of the mean size) in rev-vdW-DF2, 0.14 (23%) in r²SCAN+rVV10, 0.10 (17%) in optB88-vdW and 0.08 (14%) in RPBE. Ours end where one more molecule binds by under 30 kT, partly at assumed temperatures, and Cl's and Br's were 56% and 31% too dense in rev-vdW-DF2, though slow sticking may limit the measured ones. Against 2 measured falls of binding with coverage on Ru, the mean absolute error was 0.18 eV (41% of the mean size) in rev-vdW-DF2, 0.15 (34%) in r²SCAN+rVV10, 0.18 (40%) in optB88-vdW and 0.07 (16%) in RPBE. So rev-vdW-DF2 met our pass mark (20% in the layers, and 0.2 eV and 50% in the falls). No measured case was of a large ligand, or on Mo or a compound.", "For 42 random fragments and faces, a search twice as long from another seed differed by 0.010 eV a copy on average over 216 counts (4% of their mean change with coverage), and 0.24 at worst, where no atom of the slab had moved by over 0.8 Å. Where one had, it was 0.037 eV a copy on average over 69 counts (11% of their mean change with coverage), and 0.23 at worst.", "In 54 random cases with no spin in the narrower cells, VASP's r²SCAN+rVV10 gave the changes in a copy's mean energy with coverage within 0.011 eV of this program's on average (2.4% of their mean size), and 0.05 eV at worst."], "search": "At each count the learned potential PET-MAD began 80 to 96 relaxations, of ordered and random arrangements and of changes to the lowest. Another learned potential also ranked the lowest, with short anneals. DFT relaxed up to 4 of each count, and a lower one may exist.", "reaction": "NH3(g) → NH2* + 0.5 H2(g)", "how_to_read": "A further copy's energy is the mean for those added since the row before. Structures have z from the clean slab's highest atom. Distances between copies leave out H. Only the last listed copy vibrates, with everything else still, and it needn't be a typical one.", "clean_face_in_rev-vdW-DF2": {"sides_Å": [[10.37, 0.0], [-3.46, 9.77]], "repeats_of_its_smallest_cell": 8, "work_function_eV": 4.91, "highest_atoms_Å": "Al 6.91 6.11 -2.12; Al 1.73 6.11 -2.12; Al 5.18 3.67 -2.12; Al 8.64 1.22 -2.12; Al 0.00 3.67 -2.12; Al 3.46 1.22 -2.12; Al 3.46 8.55 -2.12; Al -1.73 8.55 -2.12; Ru 4.32 6.11 -2.13; Ru -0.86 6.11 -2.13; Ru 2.59 3.67 -2.13; Ru 6.05 1.22 -2.13; Ru 7.78 3.67 -2.13; Ru 0.86 1.22 -2.13; Ru 0.86 8.55 -2.13; Ru 6.05 8.55 -2.13; Al 5.18 7.33 0.00; Al 0.00 7.33 0.00; Al 3.46 4.89 0.00; Al 6.91 2.44 0.00; Al -1.72 4.88 0.00; Al 1.73 2.44 0.00; Al 5.18 0.00 0.00; Al 0.00 0.00 0.00; Ru 6.05 4.89 -0.03; Ru 0.87 4.89 -0.03; Ru 4.32 2.44 -0.03; Ru 7.78 0.00 -0.03; Ru -0.86 2.44 -0.03; Ru 2.59 0.00 -0.03; Ru 2.59 7.33 -0.03; Ru -2.59 7.33 -0.03"}, "layers": [{"copies": 1, "per_nm²": 1.0, "each_further_copy_eV": {"rev-vdW-DF2": -0.64, "r²SCAN+rVV10": -0.73, "optB88-vdW": -0.63, "RPBE": -0.15, "range": "0.58 eV, 108% of their mean size (0.10 eV without RPBE)", "signs": "agree"}, "in_rev-vdW-DF2": {"copies_by_their_bonds": {"N to 2 Ru": 1}, "bonds_to_the_slab_Å": {"N–Ru": "2.10"}, "mean_bader_charge_e": -0.35, "work_function_eV": 4.53, "largest_move_of_a_slab_atom_Å": 0.18, "the_last_copy's_wavenumbers_cm-1": "153 349 450 641 697 718 1537 3342 3412", "structure_Å": "N 8.64 8.55 1.67; H 9.31 8.08 2.28; H 7.97 9.03 2.28"}}, {"copies": 4, "per_nm²": 3.9, "each_further_copy_eV": {"rev-vdW-DF2": -0.51, "r²SCAN+rVV10": -0.57, "optB88-vdW": -0.53, "RPBE": 0.03, "range": "0.60 eV, 146% of their mean size (0.06 eV without RPBE)", "signs": "too near zero to tell"}, "mean_of_all_copies_eV": {"rev-vdW-DF2": -0.54, "r²SCAN+rVV10": -0.61, "optB88-vdW": -0.56, "RPBE": -0.02}, "in_rev-vdW-DF2": {"copies_by_their_bonds": {"N to 2 Ru": 2, "N to 1 Al and 1 Ru": 2}, "bonds_to_the_slab_Å": {"N–Al": "1.95", "N–Ru": "2.10 to 2.21"}, "to_the_nearest_other_copy_Å": "3.05", "mean_bader_charge_e": -0.5, "work_function_eV": 3.67, "largest_move_of_a_slab_atom_Å": 0.31, "the_last_copy_is_bonded": "N to 1 Al and 1 Ru", "the_last_copy's_wavenumbers_cm-1": "163 328 448 595 695 704 1491 3322 3414", "structure_Å": "N 6.94 6.17 1.73; H 7.64 5.70 2.31; H 6.30 6.67 2.35; N 2.40 4.89 1.68; H 2.27 5.72 2.26; H 2.29 4.06 2.28; N 5.16 3.60 1.73; H 5.80 3.10 2.35; H 4.46 4.07 2.31; N -0.67 4.88 1.68; H -0.54 4.04 2.26; H -0.56 5.71 2.28"}}, {"copies": 6, "per_nm²": 5.9, "each_further_copy_eV": {"rev-vdW-DF2": -0.42, "r²SCAN+rVV10": -0.49, "optB88-vdW": -0.42, "RPBE": 0.09, "range": "0.58 eV, 163% of their mean size (0.07 eV without RPBE)", "signs": "differ, but only by RPBE's"}, "mean_of_all_copies_eV": {"rev-vdW-DF2": -0.5, "r²SCAN+rVV10": -0.57, "optB88-vdW": -0.51, "RPBE": 0.02}, "in_rev-vdW-DF2": {"copies_by_their_bonds": {"N to 2 Ru": 4, "N to 1 Al and 1 Ru": 2}, "bonds_to_the_slab_Å": {"N–Al": "1.95", "N–Ru": "2.10 to 2.21"}, "to_the_nearest_other_copy_Å": "3.03 to 3.98", "mean_bader_charge_e": -0.47, "work_function_eV": 3.11, "largest_move_of_a_slab_atom_Å": 0.35, "the_last_copy_is_bonded": "N to 2 Ru", "the_last_copy's_wavenumbers_cm-1": "135 353 444 624 687 720 1521 3332 3405", "structure_Å": "N 4.93 8.36 1.67; H 4.13 8.25 2.29; H 5.73 8.72 2.21; N 6.98 6.12 1.71; H 7.66 5.66 2.33; H 6.32 6.64 2.30; N 7.30 1.43 1.68; H 8.15 1.58 2.22; H 6.58 1.05 2.31; N 5.21 3.64 1.82; H 4.57 4.11 2.47; H 5.92 3.14 2.38; N 1.60 6.18 1.68; H 2.26 5.71 2.31; H 0.90 6.64 2.27; N 3.45 1.17 1.75; H 2.75 1.60 2.37; H 4.10 0.67 2.36"}}, {"copies": 8, "per_nm²": 7.9, "each_further_copy_eV": {"rev-vdW-DF2": -0.32, "r²SCAN+rVV10": -0.37, "optB88-vdW": -0.39, "RPBE": 0.25, "range": "0.64 eV, 192% of their mean size (0.07 eV without RPBE)", "signs": "differ, but only by RPBE's"}, "mean_of_all_copies_eV": {"rev-vdW-DF2": -0.46, "r²SCAN+rVV10": -0.52, "optB88-vdW": -0.48, "RPBE": 0.08}, "in_rev-vdW-DF2": {"copies_by_their_bonds": {"N to 2 Ru": 4, "N to 1 Al and 1 Ru": 4}, "bonds_to_the_slab_Å": {"N–Al": "1.94 to 1.95", "N–Ru": "2.12 to 2.23"}, "to_the_nearest_other_copy_Å": "3.03 to 3.16", "mean_bader_charge_e": -0.53, "work_function_eV": 2.78, "largest_move_of_a_slab_atom_Å": 0.35, "the_last_copy_is_bonded": "N to 1 Al and 1 Ru", "the_last_copy's_wavenumbers_cm-1": "174 306 447 577 645 697 1472 3322 3418", "structure_Å": "N 5.09 3.63 1.73; H 4.42 4.08 2.35; H 5.74 3.09 2.31; N 1.70 6.23 1.78; H 2.39 5.81 2.40; H 1.01 6.68 2.38; N 4.94 8.40 1.70; H 4.13 8.30 2.31; H 5.73 8.80 2.22; N 0.04 3.55 1.78; H 0.73 3.09 2.38; H -0.65 3.96 2.41; N 7.01 6.15 1.73; H 7.68 5.70 2.35; H 6.35 6.69 2.31; N 7.14 1.38 1.70; H 7.95 1.47 2.31; H 6.36 0.98 2.22; N 1.03 -0.03 1.68; H 1.19 -0.89 2.20; H 1.07 0.77 2.33; N 0.69 9.80 1.68; H 0.53 10.66 2.21; H 0.65 9.00 2.33"}}, {"copies": 10, "per_nm²": 9.9, "each_further_copy_eV": {"rev-vdW-DF2": -0.12, "r²SCAN+rVV10": -0.28, "optB88-vdW": -0.15, "RPBE": 0.62, "range": "0.90 eV, 308% of their mean size (0.16 eV without RPBE)", "signs": "differ, but only by RPBE's"}, "mean_of_all_copies_eV": {"rev-vdW-DF2": -0.39, "r²SCAN+rVV10": -0.47, "optB88-vdW": -0.41, "RPBE": 0.19}, "in_rev-vdW-DF2": {"copies_by_their_bonds": {"N to 1 Al and 1 Ru": 6, "N to 2 Ru": 4}, "bonds_to_the_slab_Å": {"N–Al": "1.92 to 1.96", "N–Ru": "2.10 to 2.20"}, "to_the_nearest_other_copy_Å": "2.87 to 3.00", "mean_bader_charge_e": -0.56, "work_function_eV": 2.51, "largest_move_of_a_slab_atom_Å": 0.37, "the_last_copy_is_bonded": "N to 2 Ru", "the_last_copy's_wavenumbers_cm-1": "202 344 432 636 704 766 1492 3280 3359", "structure_Å": "N 1.97 8.94 1.60; H 2.76 9.17 2.22; H 1.18 8.61 2.17; N 3.70 4.06 1.60; H 4.49 4.28 2.21; H 2.91 3.72 2.17; N 0.03 3.48 1.81; H -0.61 3.95 2.47; H 0.72 2.97 2.37; N -1.70 8.37 1.81; H -2.34 8.84 2.47; H -1.01 7.86 2.37; N 5.95 2.27 1.66; H 5.78 1.38 2.14; H 5.91 3.03 2.35; N 4.22 7.16 1.66; H 4.05 6.27 2.14; H 4.19 7.92 2.34; N 2.16 1.44 1.66; H 3.04 1.56 2.17; H 1.45 1.10 2.32; N 0.43 6.33 1.66; H 1.31 6.45 2.17; H -0.28 5.99 2.32; N 8.66 0.98 1.65; H 7.95 1.43 2.25; H 9.31 0.47 2.26; N 6.93 5.87 1.65; H 6.23 6.32 2.25; H 7.58 5.36 2.26"}}, {"copies": 12, "per_nm²": 11.8, "each_further_copy_eV": {"rev-vdW-DF2": -0.12, "r²SCAN+rVV10": -0.2, "optB88-vdW": -0.11, "RPBE": 0.67, "range": "0.87 eV, 316% of their mean size (0.09 eV without RPBE)", "signs": "differ, but only by RPBE's"}, "mean_of_all_copies_eV": {"rev-vdW-DF2": -0.34, "r²SCAN+rVV10": -0.43, "optB88-vdW": -0.36, "RPBE": 0.27}, "in_rev-vdW-DF2": {"copies_by_their_bonds": {"N to 1 Al and 1 Ru": 8, "N to 2 Ru": 4}, "bonds_to_the_slab_Å": {"N–Al": "1.97", "N–Ru": "2.10 to 2.23"}, "to_the_nearest_other_copy_Å": "2.96", "mean_bader_charge_e": -0.58, "work_function_eV": 2.49, "largest_move_of_a_slab_atom_Å": 0.2, "the_last_copy_is_bonded": "N to 1 Al and 1 Ru", "the_last_copy's_wavenumbers_cm-1": "281 338 423 598 701 750 1483 3315 3396", "structure_Å": "N -1.06 7.11 1.62; H -1.12 6.22 2.13; H -1.20 7.87 2.30; N 5.86 2.22 1.62; H 5.79 1.34 2.13; H 5.71 2.98 2.30; N 1.06 0.22 1.62; H 1.20 -0.54 2.30; H 1.12 1.11 2.14; N 2.78 2.66 1.62; H 2.93 1.91 2.30; H 2.85 3.55 2.13; N 1.73 6.11 1.65; H 2.45 5.68 2.25; H 1.01 6.54 2.25; N 8.64 1.22 1.65; H 7.92 1.65 2.25; H 9.36 0.79 2.25; N 0.00 3.67 1.65; H 0.72 3.24 2.25; H -0.72 4.10 2.25; N 4.51 5.11 1.62; H 4.66 4.35 2.30; H 4.58 5.99 2.14; N 6.24 7.55 1.62; H 6.38 6.80 2.30; H 6.30 8.44 2.13; N 7.58 4.67 1.62; H 7.44 5.43 2.30; H 7.52 3.78 2.14; N 3.46 8.55 1.65; H 2.74 8.98 2.25; H 4.17 8.13 2.25; N 0.67 9.56 1.62; H 0.53 10.31 2.30; H 0.61 8.67 2.14"}}, {"copies": 13, "per_nm²": 12.8, "each_further_copy_eV": {"rev-vdW-DF2": 1.99, "r²SCAN+rVV10": 1.84, "optB88-vdW": 1.97, "RPBE": 2.89, "range": "1.05 eV, 48% of their mean size (0.15 eV without RPBE)", "signs": "agree"}, "mean_of_all_copies_eV": {"rev-vdW-DF2": -0.16, "r²SCAN+rVV10": -0.25, "optB88-vdW": -0.18, "RPBE": 0.47}, "in_rev-vdW-DF2": {"copies_by_their_bonds": {"N to 1 Al and 1 Ru": 9, "N to 2 Ru": 3, "N to 1 Ru": 1}, "bonds_to_the_slab_Å": {"N–Al": "1.92 to 1.99", "N–Ru": "2.05 to 2.21"}, "to_the_nearest_other_copy_Å": "2.64 to 2.90", "mean_bader_charge_e": -0.56, "work_function_eV": 2.54, "largest_move_of_a_slab_atom_Å": 0.42, "the_last_copy_is_bonded": "N to 1 Al and 1 Ru", "the_last_copy's_wavenumbers_cm-1": "318 365 439 643 688 897 1495 3272 3359", "structure_Å": "N 1.83 8.86 1.66; H 0.97 8.58 2.14; H 2.56 8.97 2.37; N 8.31 0.99 1.60; H 7.58 1.46 2.16; H 8.96 0.51 2.23; N 4.56 4.99 1.56; H 4.66 4.13 2.09; H 4.76 5.75 2.19; N -3.32 8.78 1.68; H -4.13 8.38 2.17; H -2.54 8.88 2.33; N 7.00 5.97 1.67; H 7.73 5.51 2.23; H 6.36 6.45 2.32; N 1.73 5.90 1.63; H 2.46 5.51 2.24; H 1.03 6.36 2.22; N 5.80 2.18 1.64; H 5.67 2.89 2.36; H 5.66 1.27 2.09; N 0.47 2.00 1.82; H 0.44 2.71 2.56; H 0.30 1.09 2.25; N -0.88 7.16 1.62; H -0.94 6.31 2.19; H -0.90 8.04 2.18; N 2.70 0.04 2.01; H 2.00 0.67 2.41; H 3.60 0.46 2.29; N 8.95 3.98 1.69; H 8.22 3.65 2.33; H 9.80 4.17 2.23; N 3.01 2.84 1.65; H 2.96 3.76 2.09; H 3.12 2.15 2.39; N 4.27 7.66 1.65; H 4.25 8.65 1.89; H 3.94 7.14 2.47"}}, {"copies": 14, "per_nm²": 13.8, "each_further_copy_eV": {"rev-vdW-DF2": 0.33, "r²SCAN+rVV10": 0.28, "optB88-vdW": 0.39, "RPBE": 1.13, "range": "0.85 eV, 160% of their mean size (0.11 eV without RPBE)", "signs": "agree"}, "mean_of_all_copies_eV": {"rev-vdW-DF2": -0.13, "r²SCAN+rVV10": -0.21, "optB88-vdW": -0.14, "RPBE": 0.51}, "in_rev-vdW-DF2": {"copies_by_their_bonds": {"N to 1 Al and 1 Ru": 8, "N to 1 Ru": 4, "N to 2 Ru": 2}, "bonds_to_the_slab_Å": {"N–Al": "1.94 to 1.95", "N–Ru": "2.04 to 2.17"}, "to_the_nearest_other_copy_Å": "2.66 to 2.80", "mean_bader_charge_e": -0.53, "work_function_eV": 2.83, "largest_move_of_a_slab_atom_Å": 0.31, "the_last_copy_is_bonded": "N to 1 Al and 1 Ru", "the_last_copy's_wavenumbers_cm-1": "361 422 466 687 771 788 1534 3366 3430", "structure_Å": "N 7.18 7.48 1.88; H 6.91 8.37 2.29; H 6.48 6.82 2.23; N 1.73 6.11 1.69; H 2.40 5.62 2.29; H 1.05 6.60 2.29; N 2.22 8.90 1.62; H 3.14 9.19 2.01; H 1.66 8.51 2.38; N 3.95 4.01 1.62; H 4.87 4.30 2.01; H 3.39 3.62 2.38; N 8.37 -0.14 1.88; H 8.64 -1.04 2.30; H 9.07 0.52 2.23; N 6.65 4.74 1.88; H 6.91 3.85 2.29; H 7.35 5.40 2.23; N 1.23 3.32 1.62; H 0.32 3.03 2.01; H 1.80 3.71 2.38; N 0.92 0.41 1.65; H 0.87 1.36 2.03; H 1.14 -0.21 2.42; N 5.99 2.04 1.65; H 6.04 1.09 2.03; H 5.77 2.66 2.42; N -0.50 8.21 1.62; H -1.41 7.92 2.01; H 0.07 8.60 2.38; N -0.81 5.30 1.65; H -0.86 6.24 2.03; H -0.58 4.68 2.42; N 3.46 1.22 1.69; H 4.13 0.74 2.29; H 2.78 1.71 2.29; N 8.91 2.59 1.88; H 8.65 3.48 2.30; H 8.20 1.93 2.23; N 4.26 6.92 1.65; H 4.04 7.55 2.42; H 4.32 5.98 2.03"}}], "denser_layers": "With 15 copies DFT's relaxations left no such layer: two copies came within bonding distance (1 start). So the last row is where the search ended, and a real layer may saturate before or after it.", "unevenness": "In rev-vdW-DF2 these counts lie above patches of a thinner and a denser layer: 13 (0.83 eV a cell). Either the copies gather into islands, or the cell or the search missed a lower arrangement.", "whether_the_methods_agree_on_further_copies": {"margin_eV": 0.05, "on_each_member's_sign": {"agree": 3, "disagree": 4, "too_close_to_tell": 1}, "on_each_pair's_order": {"agree": 26, "disagree": 0, "too_close_to_tell": 2}}, "run_times": ["a search for a fragment's layers with the learned potential PET-MAD (112 atoms): 3,575 s on 16 vCPUs (Intel Xeon).", "anneals by molecular dynamics, and relaxations with a learned potential, and not DFT, 9 runs (67 to 109 atoms): 53 to 168 s each on one shared H100.", "relaxations with a learned potential, and not DFT, 9 runs (67 to 109 atoms): 1 to 2 s each on one shared H100.", "rev-vdW-DF2 relaxation of a slab in our DFT code, 32 runs (64 to 109 atoms): 22 to 261 s each on 16 vCPUs (AMD EPYC, Intel Xeon).", "rev-vdW-DF2 single point on a slab in our DFT code, with a search for lower electronic states, 10 runs (64 to 106 atoms): 40 to 566 s each on 16 vCPUs (AMD EPYC, Intel Xeon).", "r²SCAN+rVV10 single point on a slab in our DFT code, with a search for lower electronic states, 9 runs (64 to 106 atoms): 60 to 255 s each on 16 vCPUs (AMD EPYC, Intel Xeon).", "optB88-vdW single point on a slab in our DFT code, with a search for lower electronic states, 9 runs (64 to 106 atoms): 25 to 141 s each on 16 vCPUs (AMD EPYC, Intel Xeon).", "RPBE single point on a slab in our DFT code, with a search for lower electronic states, 9 runs (64 to 106 atoms): 22 to 84 s each on 16 vCPUs (AMD EPYC, Intel Xeon).", "rev-vdW-DF2 force constants of an adsorbate by finite differences in our DFT code, 8 runs (67 to 106 atoms): 214 to 756 s each on 16 vCPUs (AMD EPYC, Intel Xeon)."]}